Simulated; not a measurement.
{"formula": "TlBiSiS4", "space_group": "P2_1/c", "property": "Bader charges", "method": {"name": "r²SCAN+rVV10, with Bader's analysis of the density", "program": "our DFT code", "known_error": "In our tests on over 100 crystals, our DFT code's and VASP's mean charges of an element differed by 0.01 e in the median, and by about 0.3 e at most, in perchlorates, where our DFT code's match a calculation with all the electrons."}, "notes": ["Sites are numbered by element in the order of the structure's list, and are given only where an element's atoms differ by 0.05 e or more.", "A Bader charge is not an oxidation state: in a salt it's usually smaller, and in an alloy it also counts how the atoms share the space.", "Our own script averages the atoms' charges, and gives any maximum of the density on a bond between two like atoms of a non-metal or metalloid to those atoms.", "The values leave out spin–orbit coupling.", "The remaining notes are on the crystal's structure and ground state.", "Without spin–orbit coupling, the gap in r²SCAN+rVV10 of a compound of Pb, Bi or Po can be far wider than the real one, as it is in PbTe and Bi₂Te₃.", "With spin–orbit coupling a gap in r²SCAN+rVV10 is usually too narrow, so it needn't be nearer the real one than the gap without."], "values": {"mean_charges_e": {"Tl": 0.69, "Bi": 1.42, "Si": 2.69, "S": -1.2}, "charges_of_unlike_sites_e": {"S1": -1.23, "S2": -1.21, "S3": -1.2, "S4": -1.17}, "mean_basin_volumes_Å3": {"Tl": 30.3, "Bi": 21.7, "Si": 5.5, "S": 29.6}}, "structure": {"cell": {"a": 8.514, "b": 6.695, "c": 12.968, "beta": 107.77}, "sites": [["Tl", "4e", 0.0669, 0.2251, 0.3791], ["Bi", "4e", 0.4397, 0.6661, 0.1287], ["Si", "4e", 0.3117, 0.743, 0.3533], ["S", "4e", 0.1615, 0.7495, 0.9558], ["S", "4e", 0.2662, 0.5222, 0.7389], ["S", "4e", 0.2764, 0.0222, 0.7597], ["S", "4e", 0.4327, 0.2258, 0.5511]], "relaxed_in": "r²SCAN+rVV10", "starting_structure": "a guess, made by putting other elements into another crystal's structure, and relaxing or resizing it with learned potentials"}, "ground_state": {"method": "r²SCAN+rVV10", "program": "our DFT code", "energy_above_hull_meV_per_atom": 0, "magnetic_order": "none"}, "run_times": {"this_property": ["Our DFT code, r²SCAN+rVV10 single point with Bader charges (28 atoms, 60 k-points): 39 s on 16 vCPUs (Intel Xeon)."]}}